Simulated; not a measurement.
{"material": "RhGa on InGaP₂(001)", "family": "metallic compounds on III–V and II–VI semiconductors", "design": {"semiconductor": "InGaP2", "face": "(001)", "contact": "RhGa"}, "name": "RhGa on InGaP₂(001)", "semiconductor": "InGaP2", "semiconductor_face": "(001)", "contact": "RhGa", "contact_structure": "relaxed from COD 1540930", "contact_space_group": "Pm-3m", "spin": "none, so any magnetic order is left out", "terminating_element": null, "segregated_element": null, "method": "Periodic cells of alternating semiconductor and contact, each with two interfaces and its own orientation of the contact, which takes the strain. The learned potential PET-MAD chose each cell's endings and arrangement. Our DFT code then relaxed all but the semiconductor's middle in r²SCAN (PAW, 480 eV). A barrier joins r²SCAN's Fermi level to the bulk's HSE06 band edges through the electrostatic potential in that middle, with spin–orbit coupling in the valence edge. It and the interface energy are means of the cell's two interfaces. The interface energy is against the bulk semiconductor and the strained contact, whose strain energy is the learned potential's, at the chemical potentials given, which are in the middle of any range that is left free, and against the pure element for any added atoms. That with no reservoir has each cell at the potentials that favour it least, of those that the two crystals allow with the difference between the two mixed elements held as given. A relaxation has settled once its forces are under 0.12 eV/Å and the next step promises under 0.03 eV, or once they are under 0.35 eV/Å and two steps have gained under 0.03 eV.", "check_against_measurements": {"summary": "This method failed its comparison with measurements on such contacts. Against 47 published barriers of cleanly laid contacts on III–V crystals, nearly all pure metals and two on an antimony-covered face, it was 0.30 eV off (root mean square), and 0.19 eV too low on average. The difference between two contacts on one crystal was 0.22 eV off, which is worse than the 0.17 eV of predicting none, though the difference between two semiconductors under one metal did beat that. These compounds, the ordered alloys and interface energies are unchecked. So these values are this method's, and aren't known to be a real contact's.", "properties": {}}, "notes": ["every interface is clean and at 0 K; the search lets the outer 3 to 4 Å of each crystal mix, which for a reactive metal can take up most or all of the contact, as that may be only 11 Å thick", "the search is short and can miss the lowest arrangement, and the barriers have no image lowering or band bending", "the k-mesh is shifted to leave out the zone's centre, so states at a band's very edge aren't sampled; a negative barrier means that the Fermi level lies in the band, and its size is rough", "VASP supplied the band edges' small steps from the k-mesh to the true extrema, and the spin–orbit shift", "the two mixed elements' chemical potentials differ as the energies of formation of InP and GaP do, or as nearly as the contact allows", "InGaP₂ is an ordered crystal, which stands for the alloy with equal parts"], "caution": "Some of these results are doubtful; see the notes after them.", "electron_barrier_eV": 0.76, "hole_barrier_eV": 0.98, "hse06_band_gap_eV": 1.73, "interface_energy_J_per_m2": 0.72, "interface_energy_with_no_reservoir_J_per_m2": 0.92, "values_are": "means over the cells", "cells_without_a_result": 0, "barrier_standard_error_eV": 0.11, "barrier_standard_error_is": "from these cells' scatter", "chemical_potentials_against_the_elements_eV": {"In": -0.35, "Ga": -0.64, "P": -0.35, "Rh": -0.81}, "cells": [{"contact_face": "(100)", "contact_strains_percent": [-5.8, -5.8], "area_angstrom2": 64.1, "formula": "Ga48In16P36Rh40", "electron_barrier_eV": 0.43, "hole_barrier_eV": 1.3, "interface_energy_J_per_m2": 0.68, "rough_electron_barriers_at_the_semiconductors_upper_and_lower_faces_from_the_field_in_its_middle_eV": [0.53, 0.33], "k_mesh": [4, 4, 1], "largest_force_eV_per_angstrom": 0.019, "relaxation_settled": true, "thickest_mixed_layer_angstrom": 0.0, "contact_atoms": 72, "contact_atoms_over_3.6_angstrom_from_the_semiconductors": 48, "structure_from_the_learned_potential": {"lattice_angstrom": [[8.004, 0.0, 0.0], [0.0, 8.004, 0.0], [2.011, -2.011, 38.766]], "species": ["Rh", "Rh", "Rh", "Rh", "Rh", "Rh", "Rh", "Rh", "Ga", "Ga", "Ga", "Ga", "Ga", "Ga", "Ga", "Ga", "Rh", "Rh", "Rh", "Rh", "Rh", "Rh", "Rh", "Rh", "P", "P", "P", "P", "In", "In", "In", "In", "P", "P", "P", "P", "Ga", "Ga", "Ga", "Ga", "P", "P", "P", "P", "In", "In", "In", "In", "P", "P", "P", "P", "Ga", "Ga", "Ga", "Ga", "P", "P", "P", "P", "In", "In", "In", "In", "P", "P", "P", "P", "Ga", "Ga", "Ga", "Ga", "P", "P", "P", "P", "In", "In", "In", "In", "P", "P", "P", "P", "Ga", "Ga", "Ga", "Ga", "P", "P", "P", "P", "Rh", "Rh", "Rh", "Rh", "Rh", "Rh", "Rh", "Rh", "Ga", "Ga", "Ga", "Ga", "Ga", "Ga", "Ga", "Ga", "Rh", "Rh", "Rh", "Rh", "Rh", "Rh", "Rh", "Rh", "Ga", "Ga", "Ga", "Ga", "Ga", "Ga", "Ga", "Ga", "Rh", "Rh", "Rh", "Rh", "Rh", "Rh", "Rh", "Rh", "Ga", "Ga", "Ga", "Ga", "Ga", "Ga", "Ga", "Ga"], "cartesian_positions_angstrom": [[3.99, 3.999, -16.125], [7.992, 3.997, -16.124], [7.992, 8.001, -16.124], [3.99, 7.999, -16.124], [1.99, 1.996, -16.104], [5.99, 1.996, -16.106], [5.992, 5.998, -16.103], [1.988, 5.998, -16.104], [1.989, 3.998, -14.554], [5.991, 3.997, -14.554], [5.991, 8.001, -14.554], [1.989, 8.0, -14.554], [7.99, 1.999, -14.389], [3.988, 6.0, -14.388], [3.992, 1.999, -14.389], [7.993, 6.0, -14.388], [3.989, 8.002, -12.786], [7.991, 8.002, -12.785], [7.991, 4.0, -12.785], [3.989, 4.0, -12.785], [5.99, 6.002, -12.745], [1.988, 2.0, -12.744], [1.988, 6.002, -12.735], [5.99, 2.0, -12.735], [1.986, 8.006, -11.556], [5.988, 8.001, -11.556], [5.988, 4.004, -11.556], [1.986, 4.0, -11.556], [2.007, 6.004, -9.87], [6.009, 2.002, -9.87], [2.007, 2.002, -9.868], [6.009, 6.004, -9.868], [4.008, 2.007, -8.336], [0.004, 2.006, -8.336], [4.006, 6.009, -8.336], [0.006, 6.008, -8.336], [0.003, 0.006, -7.021], [0.003, 4.008, -7.021], [4.005, 8.01, -7.021], [4.005, 4.008, -7.021], [6.006, -0.0, -5.729], [6.006, 4.002, -5.729], [2.004, 8.004, -5.729], [2.004, 4.002, -5.729], [6.003, 6.003, -4.164], [6.003, 2.001, -4.164], [2.001, 6.003, -4.164], [2.001, 2.001, -4.164], [8.004, 6.003, -2.616], [0.0, 2.001, -2.616], [4.002, 6.003, -2.616], [4.002, 2.001, -2.616], [0.0, 0.0, -1.308], [0.0, 4.002, -1.308], [4.002, 8.004, -1.308], [4.002, 4.002, -1.308], [6.003, 0.0, 0.0], [6.003, 4.002, 0.0], [2.001, 8.004, 0.0], [2.001, 4.002, 0.0], [6.003, 6.003, 1.549], [6.003, 2.001, 1.549], [2.001, 6.003, 1.549], [2.001, 2.001, 1.549], [8.004, 6.003, 3.098], [0.0, 2.001, 3.098], [4.002, 6.003, 3.098], [4.002, 2.001, 3.098], [0.0, 0.0, 4.406], [0.0, 4.002, 4.406], [4.002, 8.004, 4.406], [4.002, 4.002, 4.406], [6.003, -0.007, 5.719], [6.004, 3.998, 5.719], [2.001, 7.998, 5.719], [2.001, 3.998, 5.719], [6.0, 5.998, 7.26], [1.998, 5.998, 7.26], [1.998, 1.996, 7.258], [6.0, 1.996, 7.258], [3.999, 1.988, 8.81], [-0.003, 1.988, 8.81], [8.001, 5.99, 8.812], [3.998, 5.99, 8.812], [0.004, 7.991, 10.088], [0.004, 3.989, 10.088], [4.005, 7.991, 10.088], [4.005, 3.989, 10.088], [6.002, 3.984, 11.503], [6.002, 7.986, 11.503], [2.0, 7.986, 11.504], [2.0, 3.984, 11.504], [4.002, 3.983, 12.728], [-0.001, 7.985, 12.728], [4.002, 7.985, 12.728], [-0.001, 3.984, 12.728], [6.001, 5.985, 12.756], [6.001, 1.983, 12.756], [1.999, 5.985, 12.756], [1.999, 1.983, 12.757], [4.0, 1.984, 14.364], [4.0, 5.986, 14.364], [-0.002, 5.986, 14.364], [-0.002, 1.984, 14.364], [1.998, 7.986, 14.523], [6.001, 7.986, 14.523], [1.998, 3.985, 14.523], [6.0, 3.985, 14.523], [3.999, 7.988, 16.063], [3.999, 3.985, 16.064], [-0.003, 7.987, 16.065], [-0.003, 3.986, 16.064], [1.997, 1.985, 16.098], [6.0, 1.985, 16.098], [1.998, 5.987, 16.099], [5.999, 5.987, 16.099], [4.0, 1.986, 17.719], [1.999, 7.989, 17.735], [4.0, 5.988, 17.72], [1.999, 3.986, 17.735], [-0.002, 1.986, 17.72], [6.001, 7.989, 17.735], [-0.002, 5.988, 17.72], [6.001, 3.986, 17.735], [1.999, 1.986, 19.367], [-0.002, 7.988, 19.365], [1.999, 5.987, 19.368], [-0.002, 3.986, 19.365], [6.0, 1.986, 19.367], [4.0, 7.988, 19.365], [6.0, 5.987, 19.368], [4.0, 3.986, 19.365], [4.0, 1.986, 20.998], [2.0, 7.99, 21.014], [4.0, 5.988, 20.999], [1.999, 3.988, 21.015], [-0.002, 1.987, 20.998], [6.001, 7.99, 21.014], [-0.002, 5.988, 20.998], [6.002, 3.988, 21.015]]}, "structure_relaxed_in_r2scan": {"lattice_angstrom": [[8.004, 0.0, 0.0], [0.0, 8.004, 0.0], [2.01, -2.009, 38.746]], "species": ["Rh", "Rh", "Rh", "Rh", "Rh", "Rh", "Rh", "Rh", "Ga", "Ga", "Ga", "Ga", "Ga", "Ga", "Ga", "Ga", "Rh", "Rh", "Rh", "Rh", "Rh", "Rh", "Rh", "Rh", "P", "P", "P", "P", "In", "In", "In", "In", "P", "P", "P", "P", "Ga", "Ga", "Ga", "Ga", "P", "P", "P", "P", "In", "In", "In", "In", "P", "P", "P", "P", "Ga", "Ga", "Ga", "Ga", "P", "P", "P", "P", "In", "In", "In", "In", "P", "P", "P", "P", "Ga", "Ga", "Ga", "Ga", "P", "P", "P", "P", "In", "In", "In", "In", "P", "P", "P", "P", "Ga", "Ga", "Ga", "Ga", "P", "P", "P", "P", "Rh", "Rh", "Rh", "Rh", "Rh", "Rh", "Rh", "Rh", "Ga", "Ga", "Ga", "Ga", "Ga", "Ga", "Ga", "Ga", "Rh", "Rh", "Rh", "Rh", "Rh", "Rh", "Rh", "Rh", "Ga", "Ga", "Ga", "Ga", "Ga", "Ga", "Ga", "Ga", "Rh", "Rh", "Rh", "Rh", "Rh", "Rh", "Rh", "Rh", "Ga", "Ga", "Ga", "Ga", "Ga", "Ga", "Ga", "Ga"], "cartesian_positions_angstrom": [[3.992, 3.994, -16.12], [7.994, 3.994, -16.12], [7.994, 7.996, -16.12], [3.992, 7.996, -16.12], [1.991, 1.993, -16.097], [5.992, 1.993, -16.099], [5.993, 5.995, -16.096], [1.99, 5.995, -16.099], [1.991, 3.995, -14.558], [5.993, 3.994, -14.558], [5.993, 7.997, -14.558], [1.991, 7.996, -14.558], [7.993, 1.994, -14.394], [3.991, 5.996, -14.394], [3.993, 1.994, -14.394], [7.995, 5.996, -14.394], [3.992, 7.997, -12.782], [7.994, 7.997, -12.782], [7.994, 3.995, -12.782], [3.992, 3.995, -12.781], [5.994, 5.996, -12.736], [1.992, 1.994, -12.736], [1.991, 5.996, -12.732], [5.993, 1.994, -12.732], [1.991, 7.999, -11.561], [5.993, 7.996, -11.561], [5.993, 3.997, -11.561], [1.991, 3.994, -11.561], [2.002, 5.997, -9.881], [6.004, 1.995, -9.881], [2.002, 1.995, -9.88], [6.004, 5.997, -9.88], [4.003, 1.999, -8.341], [0.0, 1.999, -8.341], [4.002, 6.001, -8.341], [0.001, 6.001, -8.341], [0.0, -0.002, -7.032], [0.0, 4.0, -7.032], [4.002, 8.003, -7.032], [4.002, 4.0, -7.032], [6.003, -0.0, -5.722], [6.003, 4.002, -5.722], [2.001, 8.004, -5.722], [2.001, 4.002, -5.722], [6.003, 6.003, -4.164], [6.003, 2.001, -4.164], [2.001, 6.003, -4.164], [2.001, 2.001, -4.164], [8.004, 6.003, -2.616], [0.0, 2.001, -2.616], [4.002, 6.003, -2.616], [4.002, 2.001, -2.616], [0.0, 0.0, -1.308], [0.0, 4.002, -1.308], [4.002, 8.004, -1.308], [4.002, 4.002, -1.308], [6.003, 0.0, 0.0], [6.003, 4.002, 0.0], [2.001, 8.004, 0.0], [2.001, 4.002, 0.0], [6.003, 6.003, 1.549], [6.003, 2.001, 1.549], [2.001, 6.003, 1.549], [2.001, 2.001, 1.549], [8.004, 6.003, 3.098], [0.0, 2.001, 3.098], [4.002, 6.003, 3.098], [4.002, 2.001, 3.098], [0.0, 0.0, 4.406], [0.0, 4.002, 4.406], [4.002, 8.004, 4.406], [4.002, 4.002, 4.406], [6.003, -0.004, 5.722], [6.003, 3.998, 5.722], [2.001, 8.0, 5.722], [2.001, 3.998, 5.722], [6.001, 5.998, 7.283], [1.999, 5.998, 7.283], [2.0, 1.996, 7.283], [6.002, 1.996, 7.283], [4.0, 1.991, 8.832], [-0.002, 1.991, 8.832], [8.002, 5.993, 8.832], [4.0, 5.993, 8.832], [0.0, 7.994, 10.113], [0.0, 3.992, 10.113], [4.002, 7.994, 10.113], [4.002, 3.992, 10.113], [6.002, 3.987, 11.512], [6.002, 7.989, 11.512], [2.0, 7.989, 11.512], [2.0, 3.987, 11.512], [4.001, 3.987, 12.742], [-0.001, 7.989, 12.742], [4.001, 7.989, 12.742], [-0.001, 3.987, 12.742], [6.002, 5.988, 12.733], [6.002, 1.986, 12.734], [2.0, 5.988, 12.733], [2.0, 1.986, 12.734], [4.001, 1.986, 14.356], [4.001, 5.987, 14.356], [-0.001, 5.988, 14.356], [-0.001, 1.985, 14.356], [1.999, 7.988, 14.52], [6.002, 7.988, 14.52], [2.0, 3.986, 14.52], [6.001, 3.986, 14.52], [4.0, 7.988, 16.048], [4.0, 3.986, 16.049], [-0.002, 7.988, 16.05], [-0.002, 3.986, 16.048], [1.999, 1.985, 16.102], [6.002, 1.985, 16.103], [1.999, 5.987, 16.103], [6.001, 5.987, 16.102], [4.0, 1.985, 17.71], [2.0, 7.988, 17.737], [4.0, 5.987, 17.71], [1.999, 3.986, 17.737], [-0.002, 1.986, 17.71], [6.001, 7.988, 17.737], [-0.002, 5.987, 17.71], [6.002, 3.986, 17.737], [2.0, 1.985, 19.36], [-0.002, 7.988, 19.349], [2.0, 5.987, 19.36], [-0.002, 3.986, 19.349], [6.002, 1.985, 19.36], [4.0, 7.988, 19.349], [6.002, 5.987, 19.36], [4.0, 3.986, 19.349], [4.0, 1.985, 20.972], [2.0, 7.988, 20.997], [4.0, 5.987, 20.972], [1.999, 3.986, 20.997], [-0.002, 1.985, 20.972], [6.001, 7.988, 20.997], [-0.002, 5.987, 20.972], [6.002, 3.986, 20.997]]}}, {"contact_face": "(110)", "contact_strains_percent": [-0.1, -5.8], "area_angstrom2": 96.1, "formula": "Ga80In24P48Rh56", "electron_barrier_eV": 0.87, "hole_barrier_eV": 0.87, "interface_energy_J_per_m2": 0.53, "rough_electron_barriers_at_the_semiconductors_upper_and_lower_faces_from_the_field_in_its_middle_eV": [0.94, 0.79], "k_mesh": [4, 2, 1], "largest_force_eV_per_angstrom": 0.116, "relaxation_settled": true, "thickest_mixed_layer_angstrom": 0.0, "contact_atoms": 112, "contact_atoms_over_3.6_angstrom_from_the_semiconductors": 82, "structure_from_the_learned_potential": {"lattice_angstrom": [[8.004, 0.0, 0.0], [0.0, 12.006, 0.0], [-4.004, 4.485, 38.953]], "species": ["Ga", "Ga", "Ga", "Ga", "Ga", "Ga", "Ga", "Ga", "Rh", "Rh", "Rh", "Rh", "Rh", "Rh", "Rh", "Rh", "Rh", "Rh", "Rh", "Rh", "Rh", "Rh", "Ga", "Ga", "Ga", "Ga", "Ga", "Ga", "Ga", "Ga", "Rh", "Rh", "In", "In", "In", "In", "In", "In", "P", "P", "P", "P", "P", "P", "Ga", "Ga", "Ga", "Ga", "Ga", "Ga", "P", "P", "P", "P", "P", "P", "In", "In", "In", "In", "In", "In", "P", "P", "P", "P", "P", "P", "Ga", "Ga", "Ga", "Ga", "Ga", "Ga", "P", "P", "P", "P", "P", "P", "In", "In", "In", "In", "In", "In", "P", "P", "P", "P", "P", "P", "Ga", "Ga", "Ga", "Ga", "Ga", "Ga", "P", "P", "P", "P", "P", "P", "In", "In", "In", "In", "In", "In", "P", "P", "P", "P", "P", "P", "Ga", "Ga", "Ga", "Ga", "Ga", "Ga", "P", "P", "P", "P", "P", "P", "Rh", "Rh", "Rh", "Rh", "Ga", "Ga", "Ga", "Ga", "Ga", "Ga", "Ga", "Ga", "Rh", "Rh", "Rh", "Rh", "Rh", "Rh", "Rh", "Rh", "Rh", "Rh", "Rh", "Rh", "Ga", "Ga", "Ga", "Ga", "Ga", "Ga", "Ga", "Ga", "Rh", "Ga", "Rh", "Ga", "Rh", "Ga", "Rh", "Ga", "Rh", "Ga", "Rh", "Ga", "Rh", "Ga", "Rh", "Ga", "Rh", "Ga", "Rh", "Ga", "Rh", "Ga", "Rh", "Ga", "Rh", "Ga", "Rh", "Ga", "Rh", "Ga", "Rh", "Ga", "Rh", "Ga", "Rh", "Ga", "Rh", "Ga", "Rh", "Ga", "Rh", "Ga", "Rh", "Ga", "Rh", "Ga", "Rh", "Ga"], "cartesian_positions_angstrom": [[6.012, 0.508, -14.488], [6.012, 3.512, -14.493], [2.01, 0.508, -14.488], [2.01, 3.512, -14.493], [6.012, 6.516, -14.44], [2.01, 6.516, -14.44], [2.01, 9.507, -14.434], [6.012, 9.507, -14.434], [0.008, 11.01, -14.573], [4.01, 11.01, -14.573], [0.008, 2.011, -14.578], [0.008, 5.014, -14.585], [4.01, 5.014, -14.585], [4.01, 2.011, -14.578], [4.011, 8.012, -14.492], [0.009, 8.012, -14.492], [2.009, 2.011, -12.401], [6.011, 2.011, -12.401], [6.01, 11.017, -12.372], [2.008, 11.017, -12.372], [2.008, 5.012, -12.378], [6.01, 5.012, -12.378], [4.009, 9.529, -12.29], [0.007, 9.529, -12.29], [0.007, 6.5, -12.294], [4.009, 6.5, -12.294], [4.01, 3.524, -12.168], [0.008, 3.524, -12.168], [4.01, 0.5, -12.165], [0.008, 0.5, -12.165], [6.008, 8.014, -12.131], [2.006, 8.014, -12.131], [6.006, 9.802, -9.948], [2.004, 9.802, -9.948], [6.004, 6.223, -9.952], [2.002, 6.223, -9.952], [6.001, 2.003, -9.841], [1.998, 2.003, -9.841], [8.007, 9.976, -8.362], [0.001, 6.041, -8.366], [4.005, 9.976, -8.362], [4.003, 6.041, -8.366], [-0.002, 2.005, -8.291], [4.0, 2.005, -8.291], [0.002, -0.044, -7.026], [0.003, 4.056, -7.028], [0.004, 8.007, -7.012], [4.004, 11.962, -7.026], [4.005, 4.056, -7.028], [4.006, 8.007, -7.012], [6.005, -0.007, -5.723], [6.006, 4.009, -5.725], [6.008, 8.004, -5.711], [2.003, 11.999, -5.723], [2.004, 4.009, -5.724], [2.006, 8.004, -5.711], [6.003, 10.005, -4.164], [6.003, 2.001, -4.164], [6.003, 6.003, -4.164], [2.001, 10.005, -4.164], [2.001, 2.001, -4.164], [2.001, 6.003, -4.164], [8.004, 10.005, -2.616], [0.0, 2.001, -2.616], [0.0, 6.003, -2.616], [4.002, 10.005, -2.616], [4.002, 2.001, -2.616], [4.002, 6.003, -2.616], [0.0, 0.0, -1.308], [0.0, 4.002, -1.308], [0.0, 8.004, -1.308], [4.002, 12.006, -1.308], [4.002, 4.002, -1.308], [4.002, 8.004, -1.308], [6.003, 0.0, 0.0], [6.003, 4.002, 0.0], [6.003, 8.004, 0.0], [2.001, 12.006, 0.0], [2.001, 4.002, 0.0], [2.001, 8.004, 0.0], [6.003, 10.005, 1.549], [6.003, 2.001, 1.549], [6.003, 6.003, 1.549], [2.001, 10.005, 1.549], [2.001, 2.001, 1.549], [2.001, 6.003, 1.549], [8.004, 10.005, 3.098], [0.0, 2.001, 3.098], [0.0, 6.003, 3.098], [4.002, 10.005, 3.098], [4.002, 2.001, 3.098], [4.002, 6.003, 3.098], [0.0, 0.0, 4.406], [0.0, 4.002, 4.406], [0.0, 8.004, 4.406], [4.002, 12.006, 4.406], [4.002, 4.002, 4.406], [4.002, 8.004, 4.406], [6.003, 0.05, 5.728], [6.004, 3.942, 5.727], [6.003, 7.998, 5.679], [2.001, 12.056, 5.728], [2.002, 3.942, 5.727], [2.001, 7.998, 5.679], [2.0, 10.013, 7.196], [2.0, 5.985, 7.195], [6.002, 10.013, 7.196], [6.002, 5.985, 7.195], [6.001, 1.997, 7.4], [1.999, 1.998, 7.4], [4.0, 9.99, 8.723], [4.001, 5.997, 8.722], [-0.001, 5.997, 8.722], [-0.002, 9.99, 8.723], [-0.002, 1.991, 9.019], [4.0, 1.991, 9.019], [4.0, 7.992, 9.995], [-0.002, 7.992, 9.995], [-0.002, 4.133, 10.196], [-0.004, 11.853, 10.198], [3.998, 11.853, 10.198], [4.0, 4.133, 10.196], [6.0, 7.99, 11.323], [1.998, 7.99, 11.323], [1.997, 11.548, 11.521], [1.999, 4.436, 11.519], [6.001, 4.436, 11.519], [5.999, 11.548, 11.521], [6.003, 9.639, 12.946], [2.0, 9.64, 12.946], [6.004, 6.348, 12.952], [2.003, 6.348, 12.952], [4.005, 1.984, 13.44], [0.003, 1.984, 13.44], [0.0, 7.993, 13.468], [4.002, 7.993, 13.468], [4.005, 4.971, 13.575], [0.003, 4.971, 13.575], [0.001, 11.006, 13.586], [4.003, 11.006, 13.586], [2.004, 3.474, 13.634], [6.006, 3.474, 13.634], [2.004, 0.499, 13.638], [6.006, 0.499, 13.638], [4.009, 6.514, 15.69], [0.007, 9.465, 15.699], [0.007, 6.514, 15.691], [4.009, 9.465, 15.699], [4.008, 3.497, 15.839], [0.006, 3.497, 15.839], [0.006, 0.474, 15.848], [4.008, 0.474, 15.848], [2.008, 10.974, 15.71], [6.01, 10.974, 15.71], [2.008, 5.003, 15.705], [6.01, 5.003, 15.705], [6.01, 1.985, 15.781], [2.008, 1.985, 15.781], [6.01, 7.99, 15.605], [2.008, 7.99, 15.605], [6.009, 3.493, 17.969], [0.007, 1.987, 17.956], [2.007, 3.493, 17.969], [4.009, 1.987, 17.956], [6.01, 6.495, 17.89], [0.007, 5.0, 17.914], [2.008, 6.495, 17.89], [4.009, 5.0, 17.914], [6.01, 9.487, 17.897], [0.008, 7.991, 17.876], [2.008, 9.487, 17.897], [4.01, 7.991, 17.876], [6.009, 0.483, 17.983], [0.007, 10.982, 17.924], [2.007, 0.483, 17.983], [4.009, 10.982, 17.924], [4.008, 3.494, 20.109], [6.01, 1.988, 20.126], [0.006, 3.494, 20.109], [2.008, 1.988, 20.126], [4.008, 6.498, 20.068], [6.01, 4.998, 20.09], [0.006, 6.498, 20.068], [2.008, 4.998, 20.09], [4.008, 9.49, 20.074], [6.01, 7.994, 20.065], [0.006, 9.49, 20.074], [2.008, 7.994, 20.065], [4.008, 0.485, 20.132], [6.01, 10.989, 20.105], [0.006, 0.485, 20.132], [2.008, 10.989, 20.105], [2.007, 3.494, 22.252], [4.009, 1.991, 22.291], [6.009, 3.494, 22.252], [0.006, 1.991, 22.291], [2.007, 6.497, 22.226], [4.009, 4.998, 22.269], [6.009, 6.497, 22.226], [0.006, 4.998, 22.269], [2.007, 9.493, 22.231], [4.009, 7.992, 22.259], [6.009, 9.493, 22.231], [0.007, 7.992, 22.259], [2.007, 0.488, 22.301], [4.009, 10.994, 22.281], [6.009, 0.488, 22.301], [0.007, 10.994, 22.281]]}, "structure_relaxed_in_r2scan": {"lattice_angstrom": [[8.004, 0.0, 0.0], [0.0, 12.006, 0.0], [-3.999, 4.471, 39.016]], "species": ["Ga", "Ga", "Ga", "Ga", "Ga", "Ga", "Ga", "Ga", "Rh", "Rh", "Rh", "Rh", "Rh", "Rh", "Rh", "Rh", "Rh", "Rh", "Rh", "Rh", "Rh", "Rh", "Ga", "Ga", "Ga", "Ga", "Ga", "Ga", "Ga", "Ga", "Rh", "Rh", "In", "In", "In", "In", "In", "In", "P", "P", "P", "P", "P", "P", "Ga", "Ga", "Ga", "Ga", "Ga", "Ga", "P", "P", "P", "P", "P", "P", "In", "In", "In", "In", "In", "In", "P", "P", "P", "P", "P", "P", "Ga", "Ga", "Ga", "Ga", "Ga", "Ga", "P", "P", "P", "P", "P", "P", "In", "In", "In", "In", "In", "In", "P", "P", "P", "P", "P", "P", "Ga", "Ga", "Ga", "Ga", "Ga", "Ga", "P", "P", "P", "P", "P", "P", "In", "In", "In", "In", "In", "In", "P", "P", "P", "P", "P", "P", "Ga", "Ga", "Ga", "Ga", "Ga", "Ga", "P", "P", "P", "P", "P", "P", "Rh", "Rh", "Rh", "Rh", "Ga", "Ga", "Ga", "Ga", "Ga", "Ga", "Ga", "Ga", "Rh", "Rh", "Rh", "Rh", "Rh", "Rh", "Rh", "Rh", "Rh", "Rh", "Rh", "Rh", "Ga", "Ga", "Ga", "Ga", "Ga", "Ga", "Ga", "Ga", "Rh", "Ga", "Rh", "Ga", "Rh", "Ga", "Rh", "Ga", "Rh", "Ga", "Rh", "Ga", "Rh", "Ga", "Rh", "Ga", "Rh", "Ga", "Rh", "Ga", "Rh", "Ga", "Rh", "Ga", "Rh", "Ga", "Rh", "Ga", "Rh", "Ga", "Rh", "Ga", "Rh", "Ga", "Rh", "Ga", "Rh", "Ga", "Rh", "Ga", "Rh", "Ga", "Rh", "Ga", "Rh", "Ga", "Rh", "Ga"], "cartesian_positions_angstrom": [[6.006, 0.513, -14.477], [6.006, 3.519, -14.476], [2.005, 0.513, -14.477], [2.005, 3.519, -14.476], [6.006, 6.523, -14.436], [2.005, 6.523, -14.436], [2.005, 9.516, -14.431], [6.006, 9.516, -14.431], [0.003, 11.018, -14.586], [4.005, 11.018, -14.586], [0.003, 2.015, -14.597], [0.004, 5.022, -14.592], [4.005, 5.022, -14.592], [4.005, 2.015, -14.597], [4.005, 8.018, -14.507], [0.003, 8.018, -14.507], [2.005, 2.014, -12.4], [6.007, 2.014, -12.4], [6.006, 11.016, -12.363], [2.005, 11.016, -12.363], [2.005, 5.024, -12.371], [6.006, 5.024, -12.371], [4.005, 9.528, -12.294], [0.003, 9.528, -12.294], [0.003, 6.509, -12.287], [4.005, 6.509, -12.287], [4.005, 3.521, -12.172], [0.004, 3.521, -12.172], [4.005, 0.509, -12.169], [0.004, 0.509, -12.169], [6.006, 8.016, -12.163], [2.004, 8.016, -12.163], [6.005, 9.787, -9.96], [2.003, 9.787, -9.96], [6.005, 6.237, -9.959], [2.003, 6.237, -9.959], [6.004, 1.978, -9.845], [2.002, 1.978, -9.845], [8.006, 9.974, -8.368], [0.002, 6.036, -8.369], [4.004, 9.974, -8.368], [4.004, 6.036, -8.369], [0.001, 2.0, -8.294], [4.003, 2.0, -8.294], [0.002, -0.044, -7.029], [0.002, 4.047, -7.03], [0.002, 8.004, -7.018], [4.004, 11.962, -7.029], [4.004, 4.047, -7.03], [4.004, 8.004, -7.018], [6.005, -0.009, -5.722], [6.005, 4.009, -5.724], [6.005, 8.004, -5.711], [2.003, 11.997, -5.722], [2.003, 4.009, -5.724], [2.003, 8.004, -5.711], [6.003, 10.005, -4.164], [6.003, 2.001, -4.164], [6.003, 6.003, -4.164], [2.001, 10.005, -4.164], [2.001, 2.001, -4.164], [2.001, 6.003, -4.164], [8.004, 10.005, -2.616], [0.0, 2.001, -2.616], [0.0, 6.003, -2.616], [4.002, 10.005, -2.616], [4.002, 2.001, -2.616], [4.002, 6.003, -2.616], [0.0, 0.0, -1.308], [0.0, 4.002, -1.308], [0.0, 8.004, -1.308], [4.002, 12.006, -1.308], [4.002, 4.002, -1.308], [4.002, 8.004, -1.308], [6.003, 0.0, 0.0], [6.003, 4.002, 0.0], [6.003, 8.004, 0.0], [2.001, 12.006, 0.0], [2.001, 4.002, 0.0], [2.001, 8.004, 0.0], [6.003, 10.005, 1.549], [6.003, 2.001, 1.549], [6.003, 6.003, 1.549], [2.001, 10.005, 1.549], [2.001, 2.001, 1.549], [2.001, 6.003, 1.549], [8.004, 10.005, 3.098], [0.0, 2.001, 3.098], [0.0, 6.003, 3.098], [4.002, 10.005, 3.098], [4.002, 2.001, 3.098], [4.002, 6.003, 3.098], [0.0, 0.0, 4.406], [0.0, 4.002, 4.406], [0.0, 8.004, 4.406], [4.002, 12.006, 4.406], [4.002, 4.002, 4.406], [4.002, 8.004, 4.406], [6.003, 0.046, 5.723], [6.003, 3.949, 5.721], [6.003, 8.002, 5.684], [2.001, 12.052, 5.723], [2.001, 3.949, 5.721], [2.001, 8.002, 5.684], [2.001, 10.016, 7.201], [2.001, 5.986, 7.196], [6.003, 10.016, 7.201], [6.003, 5.986, 7.196], [6.003, 1.998, 7.378], [2.001, 1.998, 7.378], [4.002, 10.0, 8.727], [4.002, 5.996, 8.72], [-0.0, 5.996, 8.72], [-0.0, 10.0, 8.727], [0.0, 1.999, 8.981], [4.002, 1.999, 8.981], [4.002, 7.995, 9.996], [0.0, 7.995, 9.996], [0.002, 4.118, 10.174], [0.001, 11.885, 10.174], [4.003, 11.885, 10.174], [4.004, 4.118, 10.174], [6.003, 7.992, 11.324], [2.001, 7.992, 11.325], [2.002, 11.578, 11.494], [2.003, 4.425, 11.496], [6.005, 4.425, 11.496], [6.004, 11.578, 11.494], [6.004, 9.705, 12.871], [2.002, 9.706, 12.872], [6.004, 6.293, 12.893], [2.003, 6.292, 12.893], [4.005, 1.989, 13.401], [0.003, 1.989, 13.401], [0.002, 8.004, 13.485], [4.004, 8.004, 13.485], [4.005, 5.017, 13.616], [0.002, 5.017, 13.616], [0.002, 10.959, 13.625], [4.004, 10.959, 13.625], [2.005, 3.474, 13.611], [6.007, 3.474, 13.611], [2.005, 0.504, 13.617], [6.006, 0.504, 13.617], [4.008, 6.537, 15.754], [0.006, 9.447, 15.773], [0.006, 6.537, 15.754], [4.008, 9.447, 15.773], [4.007, 3.502, 15.838], [0.005, 3.502, 15.838], [0.005, 0.472, 15.846], [4.007, 0.472, 15.846], [2.006, 10.947, 15.682], [6.008, 10.947, 15.682], [2.006, 5.031, 15.679], [6.008, 5.031, 15.679], [6.008, 1.989, 15.76], [2.006, 1.989, 15.76], [6.009, 7.995, 15.602], [2.007, 7.995, 15.603], [6.009, 3.486, 18.003], [0.006, 1.988, 17.963], [2.007, 3.486, 18.003], [4.008, 1.988, 17.963], [6.01, 6.483, 17.946], [0.006, 4.994, 17.926], [2.008, 6.483, 17.946], [4.008, 4.994, 17.926], [6.01, 9.499, 17.966], [0.007, 7.992, 17.924], [2.008, 9.499, 17.966], [4.009, 7.992, 17.924], [6.009, 0.49, 18.017], [0.006, 10.986, 17.938], [2.007, 0.49, 18.017], [4.008, 10.986, 17.938], [4.008, 3.49, 20.156], [6.009, 1.988, 20.157], [0.006, 3.49, 20.156], [2.007, 1.988, 20.157], [4.009, 6.494, 20.122], [6.01, 4.994, 20.121], [0.007, 6.494, 20.122], [2.007, 4.994, 20.121], [4.009, 9.49, 20.143], [6.01, 7.992, 20.11], [0.007, 9.49, 20.143], [2.008, 7.992, 20.11], [4.008, 0.486, 20.182], [6.01, 10.988, 20.137], [0.006, 0.486, 20.182], [2.007, 10.988, 20.137], [2.007, 3.488, 22.287], [4.008, 1.988, 22.347], [6.01, 3.488, 22.287], [0.006, 1.988, 22.347], [2.008, 6.49, 22.262], [4.008, 4.992, 22.32], [6.01, 6.49, 22.262], [0.006, 4.992, 22.32], [2.008, 9.494, 22.278], [4.009, 7.988, 22.319], [6.01, 9.494, 22.278], [0.007, 7.988, 22.319], [2.007, 0.486, 22.338], [4.008, 10.991, 22.339], [6.01, 0.486, 22.338], [0.006, 10.991, 22.339]]}}, {"contact_face": "(110)", "contact_strains_percent": [-0.1, -5.8], "area_angstrom2": 48.0, "formula": "Ga40In15P24Rh28", "electron_barrier_eV": 0.82, "hole_barrier_eV": 0.91, "interface_energy_J_per_m2": 0.78, "k_mesh": [6, 4, 1], "largest_force_eV_per_angstrom": 0.027, "relaxation_settled": true, "thickest_mixed_layer_angstrom": 0.0, "contact_atoms": 56, "contact_atoms_over_3.6_angstrom_from_the_semiconductors": 40, "structure_from_the_learned_potential": {"lattice_angstrom": [[4.002, 4.002, 0.0], [-8.004, 4.002, 0.0], [2.03, -2.046, 40.72]], "species": ["Ga", "Ga", "Ga", "Ga", "Rh", "Rh", "Rh", "Rh", "Rh", "Rh", "Ga", "Ga", "Rh", "Ga", "Ga", "Rh", "In", "In", "In", "P", "P", "P", "Ga", "Ga", "Ga", "P", "P", "P", "In", "In", "In", "P", "P", "P", "Ga", "Ga", "Ga", "P", "P", "P", "In", "In", "In", "P", "P", "P", "Ga", "Ga", "Ga", "P", "P", "P", "In", "In", "In", "P", "P", "P", "Ga", "Ga", "Ga", "P", "P", "P", "In", "In", "In", "Rh", "Ga", "Ga", "Rh", "Ga", "Ga", "Rh", "Rh", "Rh", "Rh", "Rh", "Rh", "Ga", "Ga", "Ga", "Ga", "Rh", "Ga", "Rh", "Ga", "Rh", "Ga", "Rh", "Ga", "Rh", "Ga", "Rh", "Ga", "Rh", "Ga", "Rh", "Ga", "Rh", "Ga", "Rh", "Ga", "Rh", "Ga", "Rh", "Ga"], "cartesian_positions_angstrom": [[1.979, 2.011, -14.481], [3.981, 4.012, -14.473], [-1.026, 5.012, -14.341], [-3.019, 3.011, -14.339], [-5.503, 3.494, -14.524], [1.458, 4.529, -14.523], [-3.499, 5.484, -14.486], [-0.547, 2.54, -14.485], [2.96, 2.989, -12.386], [1.004, 1.027, -12.384], [-2.571, 6.581, -12.304], [-1.472, 1.437, -12.301], [-0.023, 6.009, -12.198], [0.476, 3.531, -12.204], [-4.514, 4.488, -12.204], [-2.017, 4.002, -12.041], [1.999, 2.016, -10.014], [-1.825, 5.564, -9.841], [-2.177, 2.464, -9.83], [-3.976, 5.982, -8.43], [-0.026, 2.032, -8.427], [-0.001, 6.005, -8.184], [-4.039, 4.066, -6.978], [0.003, 0.004, -7.112], [0.04, 3.947, -6.975], [-6.045, 4.014, -5.722], [2.049, 3.989, -5.721], [-1.999, 4.002, -5.712], [-2.001, 6.003, -4.164], [2.001, 2.001, -4.164], [-2.001, 2.001, -4.164], [-4.002, 2.001, -2.616], [-4.002, 6.003, -2.616], [0.0, 2.001, -2.616], [-4.002, 4.002, -1.308], [0.0, 0.0, -1.308], [0.0, 4.002, -1.308], [-6.003, 4.002, 0.0], [2.001, 4.002, 0.0], [-2.001, 4.002, 0.0], [-2.001, 6.003, 1.549], [2.001, 2.001, 1.549], [-2.001, 2.001, 1.549], [-4.002, 2.001, 3.098], [-4.002, 6.003, 3.098], [0.0, 2.001, 3.098], [-4.002, 4.002, 4.406], [0.0, 0.0, 4.406], [0.0, 4.002, 4.406], [-6.006, 4.003, 5.709], [2.002, 3.996, 5.716], [-1.998, 3.991, 5.709], [-2.003, 5.999, 7.244], [-2.011, 1.995, 7.267], [-5.999, 5.999, 7.268], [-0.004, 1.991, 8.81], [-4.024, 2.036, 8.818], [-3.985, 5.948, 8.817], [-0.061, 4.031, 10.072], [-3.941, 7.954, 10.072], [-4.004, 3.992, 10.209], [2.0, 3.986, 11.28], [-1.976, 3.96, 11.521], [-6.03, 4.009, 11.523], [-1.555, 1.81, 12.934], [1.546, 2.158, 12.931], [-2.005, 5.985, 13.113], [-0.001, 1.98, 15.139], [-3.524, 7.49, 15.304], [-0.48, 4.475, 15.304], [2.001, 3.981, 15.3], [-2.572, 2.528, 15.4], [-5.433, 5.432, 15.395], [-2.983, 5.003, 15.483], [-5.023, 2.957, 15.484], [-1.476, 3.455, 17.586], [-6.535, 4.506, 17.585], [-4.522, 6.502, 17.623], [0.515, 5.46, 17.625], [0.998, 2.976, 17.44], [-1.003, 0.983, 17.442], [-4.004, 3.981, 17.573], [-2.003, 5.982, 17.579], [-0.002, 1.977, 19.721], [-3.505, 7.487, 19.741], [-3.003, 4.976, 19.752], [-2.494, 2.474, 19.737], [1.999, 3.978, 19.734], [-5.511, 5.482, 19.735], [-5.004, 2.979, 19.753], [-0.498, 4.471, 19.742], [-1.494, 3.468, 21.911], [-0.998, 0.973, 21.91], [-4.507, 6.481, 21.909], [-4.0, 3.974, 21.911], [0.507, 5.469, 21.912], [1.002, 2.973, 21.911], [-6.507, 4.48, 21.909], [-1.999, 5.975, 21.909], [-2.996, 4.972, 24.066], [-2.489, 2.467, 24.079], [2.006, 3.97, 24.086], [-5.505, 5.474, 24.078], [-5.001, 2.97, 24.068], [-0.492, 4.463, 24.085], [0.004, 1.968, 24.1], [-3.5, 7.48, 24.084]]}, "structure_relaxed_in_r2scan": {"lattice_angstrom": [[4.002, 4.002, 0.0], [-8.004, 4.002, 0.0], [2.023, -2.036, 40.718]], "species": ["Ga", "Ga", "Ga", "Ga", "Rh", "Rh", "Rh", "Rh", "Rh", "Rh", "Ga", "Ga", "Rh", "Ga", "Ga", "Rh", "In", "In", "In", "P", "P", "P", "Ga", "Ga", "Ga", "P", "P", "P", "In", "In", "In", "P", "P", "P", "Ga", "Ga", "Ga", "P", "P", "P", "In", "In", "In", "P", "P", "P", "Ga", "Ga", "Ga", "P", "P", "P", "In", "In", "In", "P", "P", "P", "Ga", "Ga", "Ga", "P", "P", "P", "In", "In", "In", "Rh", "Ga", "Ga", "Rh", "Ga", "Ga", "Rh", "Rh", "Rh", "Rh", "Rh", "Rh", "Ga", "Ga", "Ga", "Ga", "Rh", "Ga", "Rh", "Ga", "Rh", "Ga", "Rh", "Ga", "Rh", "Ga", "Rh", "Ga", "Rh", "Ga", "Rh", "Ga", "Rh", "Ga", "Rh", "Ga", "Rh", "Ga", "Rh", "Ga"], "cartesian_positions_angstrom": [[1.982, 2.007, -14.463], [3.983, 4.009, -14.457], [-1.019, 5.019, -14.346], [-3.022, 2.998, -14.346], [-5.506, 3.498, -14.532], [1.465, 4.518, -14.531], [-3.493, 5.476, -14.479], [-0.548, 2.541, -14.48], [2.966, 2.976, -12.378], [1.003, 1.036, -12.378], [-2.561, 6.587, -12.296], [-1.476, 1.426, -12.297], [-0.02, 6.008, -12.201], [0.482, 3.525, -12.209], [-4.515, 4.488, -12.209], [-2.014, 4.002, -12.115], [1.996, 2.006, -10.002], [-1.8, 5.577, -9.872], [-2.207, 2.439, -9.866], [-3.964, 5.971, -8.429], [-0.042, 2.035, -8.426], [-0.003, 6.002, -8.171], [-4.039, 4.065, -6.977], [-0.001, 0.0, -7.119], [0.035, 3.94, -6.974], [-6.049, 4.014, -5.722], [2.045, 3.99, -5.722], [-2.003, 4.002, -5.71], [-2.001, 6.003, -4.164], [2.001, 2.001, -4.164], [-2.001, 2.001, -4.164], [-4.002, 2.001, -2.616], [-4.002, 6.003, -2.616], [0.0, 2.001, -2.616], [-4.002, 4.002, -1.308], [0.0, 0.0, -1.308], [0.0, 4.002, -1.308], [-6.003, 4.002, 0.0], [2.001, 4.002, 0.0], [-2.001, 4.002, 0.0], [-2.001, 6.003, 1.549], [2.001, 2.001, 1.549], [-2.001, 2.001, 1.549], [-4.002, 2.001, 3.098], [-4.002, 6.003, 3.098], [0.0, 2.001, 3.098], [-4.002, 4.002, 4.406], [0.0, 0.0, 4.406], [0.0, 4.002, 4.406], [-6.006, 4.004, 5.71], [2.001, 3.999, 5.717], [-1.998, 3.993, 5.71], [-2.002, 5.998, 7.248], [-2.01, 1.996, 7.272], [-5.995, 6.0, 7.271], [-0.0, 1.993, 8.807], [-4.023, 2.039, 8.818], [-3.983, 5.949, 8.819], [-0.064, 4.029, 10.071], [-3.94, 7.959, 10.072], [-4.003, 3.993, 10.216], [1.999, 3.991, 11.27], [-1.968, 3.953, 11.522], [-6.038, 4.03, 11.522], [-1.572, 1.788, 12.968], [1.571, 2.192, 12.97], [-2.0, 5.99, 13.097], [-0.003, 1.98, 15.211], [-3.524, 7.484, 15.301], [-0.483, 4.48, 15.302], [1.999, 3.98, 15.314], [-2.584, 2.52, 15.389], [-5.424, 5.439, 15.388], [-2.973, 4.998, 15.472], [-5.034, 2.962, 15.473], [-1.467, 3.45, 17.573], [-6.54, 4.508, 17.573], [-4.512, 6.492, 17.623], [0.508, 5.467, 17.623], [1.012, 2.981, 17.446], [-1.013, 0.974, 17.446], [-4.003, 3.979, 17.55], [-2.002, 5.98, 17.555], [-0.0, 1.976, 19.718], [-3.506, 7.486, 19.731], [-2.992, 4.969, 19.738], [-2.495, 2.472, 19.725], [2.001, 3.977, 19.741], [-5.509, 5.482, 19.724], [-5.012, 2.984, 19.738], [-0.495, 4.47, 19.732], [-1.489, 3.466, 21.905], [-0.999, 0.974, 21.907], [-4.503, 6.478, 21.904], [-4.001, 3.976, 21.905], [0.503, 5.476, 21.907], [1.001, 2.975, 21.907], [-6.513, 4.485, 21.904], [-2.0, 5.977, 21.906], [-2.992, 4.967, 24.073], [-2.492, 2.47, 24.078], [2.003, 3.974, 24.076], [-5.508, 5.479, 24.077], [-5.009, 2.983, 24.074], [-0.495, 4.467, 24.087], [0.002, 1.973, 24.097], [-3.503, 7.484, 24.086]]}}, {"contact_face": "(110)", "contact_strains_percent": [5.4, -0.7], "area_angstrom2": 80.1, "formula": "Ga62In25P42Rh42", "electron_barrier_eV": 0.9, "hole_barrier_eV": 0.83, "interface_energy_J_per_m2": 0.89, "rough_electron_barriers_at_the_semiconductors_upper_and_lower_faces_from_the_field_in_its_middle_eV": [0.96, 0.85], "k_mesh": [4, 4, 1], "largest_force_eV_per_angstrom": 0.063, "relaxation_settled": true, "thickest_mixed_layer_angstrom": 0.0, "contact_atoms": 84, "contact_atoms_over_3.6_angstrom_from_the_semiconductors": 60, "structure_from_the_learned_potential": {"lattice_angstrom": [[4.002, 8.004, 0.0], [-8.004, 4.002, 0.0], [0.92, -3.566, 40.313]], "species": ["Ga", "Ga", "Ga", "Ga", "Ga", "Ga", "Rh", "Rh", "Rh", "Rh", "Rh", "Rh", "Rh", "Rh", "Rh", "Rh", "Ga", "Rh", "Ga", "Ga", "Ga", "Ga", "Ga", "Rh", "P", "In", "In", "In", "In", "In", "P", "P", "P", "P", "P", "Ga", "Ga", "Ga", "Ga", "Ga", "P", "P", "P", "P", "P", "In", "In", "In", "In", "In", "P", "P", "P", "P", "P", "Ga", "Ga", "Ga", "Ga", "Ga", "P", "P", "P", "P", "P", "In", "In", "In", "In", "In", "P", "P", "P", "P", "P", "Ga", "Ga", "Ga", "Ga", "Ga", "P", "P", "P", "P", "P", "In", "In", "In", "In", "In", "P", "P", "P", "P", "P", "Ga", "Ga", "Ga", "Ga", "Ga", "P", "P", "P", "P", "P", "In", "In", "In", "In", "In", "P", "Rh", "Rh", "Ga", "Ga", "Rh", "Ga", "Ga", "Ga", "Ga", "Rh", "Rh", "Rh", "Rh", "Rh", "Rh", "Rh", "Rh", "Rh", "Ga", "Ga", "Ga", "Ga", "Ga", "Ga", "Rh", "Rh", "Rh", "Rh", "Rh", "Rh", "Ga", "Ga", "Ga", "Ga", "Ga", "Ga", "Rh", "Rh", "Rh", "Rh", "Rh", "Rh", "Ga", "Ga", "Ga", "Ga", "Ga", "Ga", "Rh", "Rh", "Rh", "Rh", "Rh", "Rh", "Ga", "Ga", "Ga", "Ga", "Ga", "Ga"], "cartesian_positions_angstrom": [[-5.93, 5.89, -14.507], [1.411, 7.215, -14.464], [-3.884, 9.884, -14.455], [-1.217, 8.557, -14.441], [-3.224, 4.528, -14.43], [-0.601, 3.23, -14.412], [1.753, 4.547, -14.559], [-5.584, 3.21, -14.542], [-0.242, 0.51, -14.52], [-2.842, 1.928, -14.513], [-3.558, 7.282, -14.51], [-0.926, 5.863, -14.449], [-4.664, 5.237, -12.49], [0.781, 2.502, -12.461], [2.715, 6.501, -12.452], [0.226, 8.16, -12.413], [-2.421, 6.437, -12.44], [-2.436, 9.37, -12.368], [-4.178, 2.7, -12.388], [0.452, 5.112, -12.382], [-4.913, 7.932, -12.366], [-1.463, 1.175, -12.345], [-6.944, 3.857, -12.29], [-1.892, 3.92, -12.167], [-1.407, 7.841, -10.832], [-5.978, 5.899, -10.091], [1.967, 6.243, -9.978], [-1.996, 2.443, -9.881], [-2.012, 5.487, -9.806], [-2.098, 10.112, -9.763], [0.043, 1.98, -8.403], [-4.058, 5.974, -8.368], [-3.993, 2.07, -8.34], [0.043, 5.95, -8.338], [-4.108, 10.046, -8.285], [-4.017, 4.027, -6.983], [-4.001, 7.986, -7.047], [-0.03, 0.037, -7.001], [0.081, 3.96, -7.022], [-0.015, 8.007, -7.069], [-6.023, 4.003, -5.703], [2.038, 3.988, -5.699], [1.97, 8.016, -5.72], [-1.967, 4.005, -5.73], [-1.999, 8.003, -5.743], [-2.001, 10.005, -4.164], [-6.003, 6.003, -4.164], [2.001, 6.003, -4.164], [-2.001, 2.001, -4.164], [-2.001, 6.003, -4.164], [0.0, 10.005, -2.616], [-4.002, 6.003, -2.616], [-4.002, 10.005, -2.616], [0.0, 2.001, -2.616], [0.0, 6.003, -2.616], [-4.002, 4.002, -1.308], [-4.002, 8.004, -1.308], [0.0, 0.0, -1.308], [0.0, 4.002, -1.308], [0.0, 8.004, -1.308], [-6.003, 4.002, 0.0], [2.001, 4.002, 0.0], [2.001, 8.004, 0.0], [-2.001, 4.002, 0.0], [-2.001, 8.004, 0.0], [-2.001, 10.005, 1.549], [-6.003, 6.003, 1.549], [2.001, 6.003, 1.549], [-2.001, 2.001, 1.549], [-2.001, 6.003, 1.549], [0.0, 10.005, 3.098], [-4.002, 6.003, 3.098], [-4.002, 10.005, 3.098], [0.0, 2.001, 3.098], [0.0, 6.003, 3.098], [-4.002, 4.002, 4.406], [-4.002, 8.004, 4.406], [0.0, 0.0, 4.406], [0.0, 4.002, 4.406], [0.0, 8.004, 4.406], [-6.0, 4.027, 5.708], [2.002, 3.994, 5.726], [1.999, 7.978, 5.708], [-2.001, 3.976, 5.703], [-1.999, 8.012, 5.698], [-2.002, 5.997, 7.219], [-1.993, 10.026, 7.238], [-2.003, 1.97, 7.258], [1.988, 5.993, 7.292], [-6.001, 6.007, 7.305], [-0.007, 9.998, 8.795], [-3.976, 10.045, 8.807], [-3.956, 6.025, 8.812], [-0.046, 5.959, 8.812], [-0.025, 1.952, 8.841], [-0.062, 7.978, 10.083], [-3.953, 8.064, 10.091], [-3.946, 4.004, 10.095], [-0.074, 3.949, 10.131], [-3.996, 11.983, 10.208], [-6.005, 7.974, 11.303], [1.895, 7.892, 11.396], [-5.887, 4.048, 11.452], [-2.0, 8.044, 11.499], [-2.027, 3.909, 11.538], [-5.448, 6.127, 12.908], [1.71, 5.818, 12.976], [-2.222, 6.012, 13.047], [-1.497, 10.091, 13.059], [-2.244, 1.758, 13.08], [-4.051, 11.087, 13.841], [-4.298, 6.782, 15.268], [0.162, 9.611, 15.276], [-4.608, 9.365, 15.365], [0.648, 7.047, 15.369], [-0.874, 0.679, 15.331], [-1.191, 3.178, 15.371], [-3.969, 4.228, 15.41], [-2.001, 8.204, 15.441], [-6.64, 5.771, 15.451], [1.056, 4.445, 15.428], [-2.371, 11.131, 15.511], [-1.651, 5.64, 15.568], [2.061, 6.41, 17.504], [-3.358, 8.914, 17.528], [-2.668, 3.592, 17.552], [-5.322, 4.965, 17.565], [-0.624, 7.704, 17.56], [0.036, 2.396, 17.575], [1.66, 9.022, 17.4], [-5.637, 7.636, 17.44], [-0.997, 10.302, 17.485], [-3.719, 11.704, 17.486], [-3.038, 6.291, 17.51], [-0.244, 5.026, 17.525], [0.344, 9.657, 19.606], [-1.647, 5.655, 19.583], [-2.34, 10.974, 19.585], [-4.337, 6.969, 19.604], [3.008, 8.353, 19.587], [1.034, 4.325, 19.608], [-1.323, 2.996, 19.609], [0.705, 6.989, 19.584], [-3.986, 4.303, 19.603], [-1.99, 8.316, 19.595], [-6.66, 5.648, 19.605], [-4.663, 9.662, 19.573], [-0.646, 7.651, 21.666], [-2.654, 3.651, 21.678], [-3.329, 8.98, 21.656], [-5.331, 4.979, 21.677], [2.013, 6.312, 21.665], [0.001, 2.302, 21.685], [1.678, 8.984, 21.676], [-0.315, 4.98, 21.668], [-0.994, 10.318, 21.672], [-2.984, 6.314, 21.665], [-3.668, 11.652, 21.66], [-5.66, 7.646, 21.682], [-1.646, 5.652, 23.73], [0.355, 9.658, 23.752], [-4.319, 6.986, 23.737], [-2.344, 10.979, 23.737], [1.005, 4.308, 23.763], [3.01, 8.317, 23.749], [0.691, 6.98, 23.752], [-1.316, 2.978, 23.769], [-1.988, 8.318, 23.732], [-3.988, 4.316, 23.738], [-4.652, 9.644, 23.745], [-6.677, 5.654, 23.755]]}, "structure_relaxed_in_r2scan": {"lattice_angstrom": [[4.002, 8.004, 0.0], [-8.004, 4.002, 0.0], [0.908, -3.559, 40.296]], "species": ["Ga", "Ga", "Ga", "Ga", "Ga", "Ga", "Rh", "Rh", "Rh", "Rh", "Rh", "Rh", "Rh", "Rh", "Rh", "Rh", "Ga", "Rh", "Ga", "Ga", "Ga", "Ga", "Ga", "Rh", "P", "In", "In", "In", "In", "In", "P", "P", "P", "P", "P", "Ga", "Ga", "Ga", "Ga", "Ga", "P", "P", "P", "P", "P", "In", "In", "In", "In", "In", "P", "P", "P", "P", "P", "Ga", "Ga", "Ga", "Ga", "Ga", "P", "P", "P", "P", "P", "In", "In", "In", "In", "In", "P", "P", "P", "P", "P", "Ga", "Ga", "Ga", "Ga", "Ga", "P", "P", "P", "P", "P", "In", "In", "In", "In", "In", "P", "P", "P", "P", "P", "Ga", "Ga", "Ga", "Ga", "Ga", "P", "P", "P", "P", "P", "In", "In", "In", "In", "In", "P", "Rh", "Rh", "Ga", "Ga", "Rh", "Ga", "Ga", "Ga", "Ga", "Rh", "Rh", "Rh", "Rh", "Rh", "Rh", "Rh", "Rh", "Rh", "Ga", "Ga", "Ga", "Ga", "Ga", "Ga", "Rh", "Rh", "Rh", "Rh", "Rh", "Rh", "Ga", "Ga", "Ga", "Ga", "Ga", "Ga", "Rh", "Rh", "Rh", "Rh", "Rh", "Rh", "Ga", "Ga", "Ga", "Ga", "Ga", "Ga", "Rh", "Rh", "Rh", "Rh", "Rh", "Rh", "Ga", "Ga", "Ga", "Ga", "Ga", "Ga"], "cartesian_positions_angstrom": [[-5.92, 5.872, -14.504], [1.419, 7.236, -14.444], [-3.872, 9.878, -14.449], [-1.199, 8.562, -14.423], [-3.208, 4.553, -14.427], [-0.579, 3.24, -14.416], [1.755, 4.523, -14.572], [-5.569, 3.198, -14.544], [-0.233, 0.49, -14.512], [-2.81, 1.97, -14.508], [-3.545, 7.274, -14.513], [-0.899, 5.887, -14.441], [-4.652, 5.258, -12.479], [0.796, 2.509, -12.465], [2.703, 6.472, -12.461], [0.266, 8.228, -12.381], [-2.395, 6.45, -12.427], [-2.417, 9.383, -12.367], [-4.17, 2.736, -12.381], [0.462, 5.105, -12.377], [-4.907, 7.924, -12.397], [-1.427, 1.195, -12.355], [-6.913, 3.872, -12.313], [-1.879, 3.931, -12.178], [-1.39, 7.86, -10.819], [-5.994, 5.894, -10.092], [1.956, 6.247, -9.974], [-2.011, 2.414, -9.904], [-2.03, 5.475, -9.815], [-2.122, 10.133, -9.772], [0.032, 1.968, -8.394], [-4.066, 5.986, -8.367], [-4.008, 2.065, -8.343], [0.02, 5.94, -8.336], [-4.119, 10.043, -8.268], [-4.027, 4.026, -6.992], [-4.006, 7.988, -7.039], [-0.039, 0.031, -6.989], [0.064, 3.951, -7.023], [-0.028, 8.004, -7.076], [-6.029, 4.005, -5.7], [2.027, 3.988, -5.698], [1.956, 8.012, -5.718], [-1.98, 4.004, -5.731], [-2.006, 8.006, -5.738], [-2.001, 10.005, -4.164], [-6.003, 6.003, -4.164], [2.001, 6.003, -4.164], [-2.001, 2.001, -4.164], [-2.001, 6.003, -4.164], [0.0, 10.005, -2.616], [-4.002, 6.003, -2.616], [-4.002, 10.005, -2.616], [0.0, 2.001, -2.616], [0.0, 6.003, -2.616], [-4.002, 4.002, -1.308], [-4.002, 8.004, -1.308], [0.0, 0.0, -1.308], [0.0, 4.002, -1.308], [0.0, 8.004, -1.308], [-6.003, 4.002, 0.0], [2.001, 4.002, 0.0], [2.001, 8.004, 0.0], [-2.001, 4.002, 0.0], [-2.001, 8.004, 0.0], [-2.001, 10.005, 1.549], [-6.003, 6.003, 1.549], [2.001, 6.003, 1.549], [-2.001, 2.001, 1.549], [-2.001, 6.003, 1.549], [0.0, 10.005, 3.098], [-4.002, 6.003, 3.098], [-4.002, 10.005, 3.098], [0.0, 2.001, 3.098], [0.0, 6.003, 3.098], [-4.002, 4.002, 4.406], [-4.002, 8.004, 4.406], [0.0, 0.0, 4.406], [0.0, 4.002, 4.406], [0.0, 8.004, 4.406], [-6.001, 4.026, 5.712], [2.001, 3.995, 5.732], [1.998, 7.981, 5.714], [-2.001, 3.977, 5.708], [-1.999, 8.014, 5.701], [-2.001, 5.997, 7.221], [-1.988, 10.025, 7.243], [-2.003, 1.97, 7.267], [1.989, 5.994, 7.297], [-5.999, 6.004, 7.312], [-0.006, 9.998, 8.806], [-3.973, 10.041, 8.807], [-3.952, 6.023, 8.816], [-0.046, 5.96, 8.815], [-0.024, 1.949, 8.851], [-0.066, 7.978, 10.092], [-3.947, 8.06, 10.093], [-3.937, 4.006, 10.108], [-0.079, 3.95, 10.135], [-3.986, 11.973, 10.215], [-6.002, 7.977, 11.29], [1.896, 7.876, 11.401], [-5.882, 4.046, 11.45], [-2.003, 8.052, 11.508], [-2.019, 3.902, 11.557], [-5.468, 6.132, 12.915], [1.718, 5.808, 12.972], [-2.231, 6.012, 13.056], [-1.495, 10.095, 13.068], [-2.229, 1.738, 13.094], [-4.033, 11.066, 13.841], [-4.288, 6.82, 15.3], [0.158, 9.588, 15.313], [-4.629, 9.405, 15.38], [0.649, 7.029, 15.39], [-0.885, 0.666, 15.345], [-1.198, 3.165, 15.384], [-3.967, 4.251, 15.414], [-1.99, 8.188, 15.45], [-6.648, 5.803, 15.429], [1.026, 4.46, 15.412], [-2.316, 11.218, 15.491], [-1.676, 5.617, 15.588], [2.079, 6.41, 17.502], [-3.355, 8.893, 17.512], [-2.682, 3.587, 17.552], [-5.327, 4.98, 17.57], [-0.617, 7.705, 17.566], [0.047, 2.424, 17.564], [1.672, 9.027, 17.404], [-5.644, 7.653, 17.428], [-1.008, 10.311, 17.474], [-3.709, 11.708, 17.478], [-3.051, 6.288, 17.522], [-0.229, 5.04, 17.529], [0.338, 9.658, 19.61], [-1.647, 5.652, 19.574], [-2.349, 10.961, 19.568], [-4.348, 6.956, 19.616], [3.008, 8.368, 19.594], [1.04, 4.324, 19.618], [-1.322, 2.997, 19.595], [0.718, 6.996, 19.58], [-3.995, 4.299, 19.598], [-1.996, 8.308, 19.585], [-6.665, 5.653, 19.595], [-4.665, 9.657, 19.56], [-0.651, 7.646, 21.658], [-2.652, 3.65, 21.667], [-3.336, 8.966, 21.64], [-5.343, 4.952, 21.674], [2.024, 6.324, 21.666], [0.017, 2.334, 21.679], [1.677, 8.992, 21.67], [-0.31, 4.993, 21.66], [-0.999, 10.31, 21.663], [-2.988, 6.306, 21.657], [-3.666, 11.657, 21.646], [-5.661, 7.649, 21.691], [-1.648, 5.645, 23.713], [0.357, 9.656, 23.742], [-4.318, 6.98, 23.728], [-2.354, 10.948, 23.721], [1.022, 4.344, 23.774], [3.024, 8.344, 23.723], [0.698, 6.995, 23.744], [-1.31, 2.987, 23.763], [-1.99, 8.312, 23.721], [-3.988, 4.31, 23.725], [-4.644, 9.651, 23.743], [-6.679, 5.666, 23.746]]}}], "notes_on_the_results": {"notes": ["the search could add or remove atoms at the chemical potentials given, as if from a reservoir, and the interface energy includes what that gained; had the two crystals been their only source, with pure elements left over or the alloy's proportions shifted, the same cells would give 0.92 J/m², or less if those elements reacted in turn", "along (001) this ordered alloy is a stack of pure planes, and the search tried only three of each face's four endings, so which parent compound's layer meets the contact, and a surplus of up to a plane, may come from that limit or from only a slight preference"]}, "run_times": ["structure search with the learned potential PET-MAD, 6 runs (107 to 208 atoms): 467 to 1,009 s each on 16 vCPUs (AMD EPYC, Intel Xeon).", "r²SCAN relaxation in our DFT code, 3 runs (107 to 171 atoms): 153 to 222 s each on 16 vCPUs (Intel Xeon).", "r²SCAN single point in our DFT code (140 atoms): 1,884 s on 16 vCPUs (Intel Xeon).", "r²SCAN relaxation in our DFT code (208 atoms): 393 s on 60 vCPUs (AMD EPYC).", "r²SCAN single point in our DFT code, 2 runs (171 to 208 atoms): 122 to 303 s each on 60 vCPUs (AMD EPYC).", "r²SCAN single point in our DFT code (107 atoms): 229 s on 16 vCPUs (AMD EPYC)."]}